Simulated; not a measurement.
{"formula": "V2Ir3Al", "space_group": "P4/mmm", "property": "orbital make-up of the electronic states", "method": {"name": "r²SCAN, with Löwdin's projections of the states", "program": "our DFT code", "known_error": "In our tests on 61 crystals, our DFT code and VASP agreed within 0.05 eV on a centre and 1 point on a share nine times in ten, but another choice of orbitals often changes a share by 10 to 60% of itself, and typically moves a centre by 0.1 eV, or by 0.3 for an early metal's d and 0.7 for a metal's p."}, "notes": ["Our DFT code projects the states on free atoms' orbitals, made orthogonal by Löwdin's method, and our own script averages over energy, so counts and shares are approximate.", "A shell's centre is the mean energy of the middle 80% of its filled states, over all its element's atoms, and its marks are the means around their 10% and 90% points. Its count includes its share of the bonds, so a formally empty shell has one too.", "Energies are from the Fermi level, and states are counted down to −12 eV, or −17 for V 3d and Al 3p. A shell may have gaps between its marks, so its centre is a mean and needn't be a level. Weight in a distant band can pull a mark far out, and the centre too.", "Densities of states are of both spins, and are converged to about 5%, except beside narrow peaks and in dips. Those at the Fermi level are averaged over about 0.1 eV, so beside a steep edge they take in its tail.", "The rest of the states lies in shells that aren't named, such as most elements' outer s, or in no orbital, as between the atoms. Most metals' empty p shells aren't projected on, so their neighbours' counts and shares take in part of that weight.", "These states are calculated without spin–orbit coupling, which would split Ir 5d.", "The remaining notes are on the crystal's structure and ground state.", "r²SCAN can give a metal moments that are too large, or that the real one lacks, and can choose the wrong order."], "caution": "The crystal's structure or ground state is in some doubt; see the notes after the results.", "structure": {"cell": {"a": 2.812, "c": 10.373}, "sites": [["V", "2g", 0, 0, 0.1723], ["Ir", "1c", 0.5, 0.5, 0], ["Ir", "2h", 0.5, 0.5, 0.3395], ["Al", "1b", 0, 0, 0.5]], "relaxed_in": "r²SCAN", "starting_structure": "a calculated one from the Alexandria database"}, "values": {"filled_shells": {"V 3d": {"electrons_per_atom": 3.8, "centre_eV": -2.44, "lower_mark_eV": -5.3, "upper_mark_eV": -0.4}, "Ir 5d": {"electrons_per_atom": 8.0, "centre_eV": -3.66, "lower_mark_eV": -5.9, "upper_mark_eV": -1.4}, "Al 3p": {"electrons_per_atom": 2.3, "centre_eV": -5.11, "lower_mark_eV": -8.9, "upper_mark_eV": -1.4}}, "states_at_the_fermi_level_per_eV_per_atom": 0.57, "mean_states_per_eV_per_atom_in_ranges_from_the_fermi_level": {"−1.5 to 0 eV": 0.69, "−0.3 to 0 eV": 0.49, "0 to 0.3 eV": 0.71, "0 to 1.5 eV": 0.99}, "shares_at_the_fermi_level_percent": {"V 3d": 64, "Ir 5d": 26, "Al 3p": 2, "the rest": 8}, "states_at_the_fermi_level_per_eV_per_atom_of_its_element": {"V 3d": 1.09, "Ir 5d": 0.3, "Al 3p": 0.068}}, "ground_state": {"method": "r²SCAN", "program": "our DFT code", "energy_above_hull_meV_per_atom": 27, "magnetic_order": "antiferromagnetic"}, "notes_on_the_results": {"notes": ["Within 1.5 eV of the Fermi level the density of states, per eV and atom and averaged over about 0.1 eV, is highest (1.55) at +1.40 eV. Within 1.5 eV of the Fermi level it is lowest (0.48) at −0.15 eV.", "The remaining notes are on the crystal's structure and ground state.", "In its magnetic order, a distortion shifts atoms by up to 0.02 Å, which is averaged out in the structure that is given."]}, "run_times": {"this_property": ["Our DFT code, r²SCAN single point with density of states (24 atoms, 208 k-points, 966-point k-mesh for the density of states, spin-polarised): 2.5 min on 16 vCPUs (AMD EPYC)."]}}